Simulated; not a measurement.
{"formula": "HfFe2", "space_group": "Fd-3m", "property": "magnetocrystalline anisotropy and orbital moments", "method": {"name": "r²SCAN with spin–orbit coupling, by second variation with a local stand-in for r²SCAN's exchange–correlation kernel in the spins' response", "program": "dft", "known_error": "We haven't tested its orbital moments against measurements."}, "notes": ["Orbital moments are means over a site's atoms, within atomic spheres, in second variation, and positive where parallel to the atom's spin.", "The finest k-mesh has 432 points, with 59 empty bands and a smearing of 0.1 eV.", "The remaining notes are on the crystal's structure and ground state.", "r²SCAN can give a metal moments that are too large, or that the real one lacks, and can choose the wrong order."], "values": {"anisotropy_constant_MJ_per_m3": null, "spin_magnetisation_T": 0.97, "orbital_moments_μB": {"spins along a": {"Hf": -0.034, "Fe": 0.046}}}, "measured": ["Measured: saturation moment per atom 0.973 μB (MgCu2 type)."], "structure": {"origin_choice": 2, "cell": {"a": 7.031}, "sites": [["Hf", "8a", 0.125, 0.125, 0.125], ["Fe", "16d", 0.5, 0.5, 0.5]], "relaxed_in": "r²SCAN", "starting_structure": "a calculated one from the Materials Project"}, "ground_state": {"method": "r²SCAN", "program": "dft", "energy_above_hull_meV_per_atom": 0, "magnetic_order": "ferrimagnetic"}, "notes_on_the_results": {"notes": ["Spin–orbit coupling is added to the collinear state by second variation. In r²SCAN the spin moments within atomic spheres are Hf −0.58, Fe 2.45 μB.", "The crystal and its order are cubic, so to second order in the coupling no direction is favoured. The fourth-order constant that is left isn't calculated. In a metal it is usually some hundredths of a MJ/m³, but can be much more where an atom has a large orbital moment."]}, "run_times": {"this_property": ["r²SCAN single point with force-theorem magnetic anisotropy (6 atoms, 432 k-points, spin-polarised): 19 s on 4 vCPUs (AMD EPYC)."]}}